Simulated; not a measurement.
{"formula": "RbBi2", "space_group": "Fd-3m", "property": "relaxed structure and ground state", "method": {"name": "r²SCAN+D4", "program": "dft", "in_general": "The crystal is relaxed with density functional theory in a plane-wave PAW code, using r²SCAN+D4, with spin. That is r²SCAN, a meta-GGA functional, with the D4 correction for dispersion forces. DFT starts from a learned potential's guess (PET-MAD or PET-OMat) where that lies near the starting structure, and from the starting structure too where the guess goes far. A few collinear magnetic orders are tried wherever a moment survives, and the relaxation keeps the starting symmetry unless such an order lowers it. All this is at 0 K, for perfectly ordered crystals, without zero-point energy, spin–orbit coupling or a Hubbard U. D4 adds an attraction between pairs of atoms, whose strength goes by their elements, their numbers of neighbours and their estimated charges, and a term for triples. For many elements the pairs' strength can change abruptly with the number of neighbours, which put steps of up to 40 meV per atom in the energies of their measured crystals as we scaled the cells. Such steps turned up with Be, Na, Mg, K, Ca, Cr, Mn, Fe, Co, Ni, Rb, Sr, Tc, Ru, Pd, In, Sn, Cs, Ba, Eu, Re, Os, Tl and Pb, though seldom with some of them. Smaller ones, of up to about 7 meV per atom, also turned up with some of the other elements, most often Mo and W."}, "notes": ["The dispersion term of r²SCAN+D4 can change abruptly with an atom's number of neighbours. As we scaled measured crystals' cells, this put steps of up to 11 meV per atom in the energies of some with Rb. We didn't check this crystal or its elements' references for such a step. One could make its cell and energy wrong."], "structure": {"origin_choice": 2, "cell": {"a": 9.586}, "sites": [["Rb", "8a", 0.125, 0.125, 0.125], ["Bi", "16d", 0.5, 0.5, 0.5]], "relaxed_in": "r²SCAN+D4", "starting_structure": "a calculated one from the Materials Project", "before_relaxation": {"space_group": "Fd-3m", "origin_choice": 2, "cell": {"a": 9.603}, "sites": [["Rb", "8a", 0.125, 0.125, 0.125], ["Bi", "16d", 0.5, 0.5, 0.5]]}}, "values": {"volume_Å3_per_atom": 36.71, "density_g_per_cm3": 7.59, "formation_energy_eV_per_atom": -0.345, "band_gap_eV": 0.0, "magnetic_order": "none"}, "notes_on_the_results": {"notes": ["Relaxed RbBi₂: space group Fd-3m, 6 atoms in the primitive cell, 36.71 Å³ per atom, 7.59 g/cm³", "Neighbours: Rb has 12 Bi at 3.97 Å and 4 Rb at 4.15 Å. Bi has 6 Bi at 3.39 Å and 6 Rb at 3.97 Å.", "Formation energy: −0.345 eV per atom, from bcc Rb (space group Im-3m) and rhombohedral Bi (space group R-3m).", "Magnetism: no moments survive from a start with parallel spins. The first, coarse run had moments, which died in the relaxation.", "Band gap (r²SCAN+D4): none, so it is a metal. The density of states at the Fermi level, averaged over about 0.1 eV, is 0.40 per eV per atom."]}, "run_times": {"this_calculation": ["r²SCAN+D4 single point, 3 runs (6 atoms): from 5 s (6×6×6 k-mesh, light settings) to 7 s (4×4×4 k-mesh, spin-polarised) on 4 vCPUs (AMD EPYC), summing to 18 s.", "r²SCAN+D4 relaxation, 3 runs (6 atoms): from 8 s (432 k-points, 4 steps) to 11 s (6×6×6 k-mesh, spin-polarised, 5 steps) on 4 vCPUs (AMD EPYC), summing to 29 s.", "r²SCAN+D4 single point with band energies, 2 runs (6 atoms, bands at 45 k-points): 7 s (6×6×6 k-mesh) and 8 s (432 k-points) on 4 vCPUs (AMD EPYC).", "Together these used 4.1 vCPU-minutes."]}}